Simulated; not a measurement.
{"formula": "TlNiF6", "space_group": "P-1", "property": "relaxed structure and formation energy", "method": {"name": "r²SCAN+U (U = 2.4 eV on Ni)", "program": "our DFT code", "known_error": "On oxides and halides with a U in our tests, it missed measured formation enthalpies by 0.03 eV per atom and volumes by 1% on average. Its competing phases and elements may have used any of our builds. Put on one zero, their energies agreed within 0.13 meV per atom in nine of ten, but about one magnetic run in fifty ended in another state."}, "notes": ["The values with spin–orbit coupling rest on a further run, with no atom moved and the spins started along c. All the others leave it out. In our tests on six compounds, our DFT code and VASP differed by 0.01 eV per atom on average in the coupling's effect on the formation energy.", "The hull is built from a list of measured and predicted phases of these elements, in the same method. Most of those were relaxed by a learned potential and then loosely by DFT, which in a few left the potential's cell as it was.", "The energies of the metals with a U, and of O₂, F₂ and Cl₂, each have a shift that is fitted to measured formation enthalpies.", "In our tests on fluorides of Cr and Co, the method favoured the metal's higher valence by about 0.2 eV per metal atom, which bears on the energy above the hull.", "A label such as F1 counts that element's sites, in the structure's order.", "The formation energy is relative to hcp Tl, Ni's fitted energy and F₂'s fitted energy.", "Our list of phases has no other structure of this formula, so none was compared.", "In our tests on five chlorides and bromides, the gap in r²SCAN with a U was up to 1.5 eV too narrow. We have tested no fluoride, whose gap may be several eV too narrow.", "r²SCAN+U can choose the wrong magnetic order, or give one to a crystal that really has none."], "caution": "Some of these results are doubtful; see the notes after them.", "structure": {"cell": {"a": 4.926, "b": 5.017, "c": 5.409, "alpha": 65.55, "beta": 63.81, "gamma": 62.56}, "sites": [["Tl", "1a", 0, 0, 0], ["Ni", "1h", 0.5, 0.5, 0.5], ["F", "2i", 0.1258, 0.4307, 0.7305], ["F", "2i", 0.2676, 0.8918, 0.2592], ["F", "2i", 0.4424, 0.7192, 0.7244]], "relaxed_in": "r²SCAN+U (U = 2.4 eV on Ni)", "before_relaxation": {"source": "a calculated one from the Alexandria database", "space_group": "P-1", "cell": {"a": 5.052, "b": 5.139, "c": 5.483, "alpha": 65.07, "beta": 63.55, "gamma": 62.39}, "sites": [["Tl", "1a", 0, 0, 0], ["Ni", "1h", 0.5, 0.5, 0.5], ["F", "2i", 0.1316, 0.4251, 0.7301], ["F", "2i", 0.2659, 0.8877, 0.2585], ["F", "2i", 0.436, 0.7195, 0.7244]]}}, "values": {"formation_energy_eV_per_atom": -1.913, "energy_above_hull_meV_per_atom": 22, "band_gap_eV": 1.12, "gap_is_direct": false, "least_direct_gap_eV": 1.44, "density_g_per_cm3": 6.1, "volume_Å3_per_atom": 12.83, "magnetic_order": "ferromagnetic", "kind_of_order_is_decided_in_this_method": false, "net_moment_μB_per_formula_unit": 1.0, "formation_energy_with_spin_orbit_eV_per_atom": -1.897, "band_gap_with_spin_orbit_eV": 1.11, "dimensions_of_bonding": 3, "is_polar": false, "nearest_neighbours_Å": {"Ni–F": 1.81, "Tl–F": 2.08}, "neighbours": {"Tl": "6 F (2 at 2.08 and 4 at 2.24 Å) [TlF₆ octahedron]", "Ni": "6 F (4 at 1.81 and 2 at 2.00 Å) [NiF₆ octahedron, uneven bonds]", "F1": "1 Ni at 1.81 Å and 1 Tl at 2.24 Å (Ni–F–Tl 134°)", "F2": "1 Ni at 2.00 Å and 1 Tl at 2.08 Å (Ni–F–Tl 135°)", "F3": "1 Ni at 1.81 Å and 1 Tl at 2.24 Å (Ni–F–Tl 132°)"}, "shortest_distances_of_other_pairs_Å": {"Tl–Ni": 3.7}, "lowest_mixture_of_other_formulas": [{"formula": "NiF3", "space_group": "R-3", "share_of_atoms": 0.5, "formation_energy_eV_per_atom": -1.849, "structure_is_from": "the Materials Project"}, {"formula": "TlF3", "space_group": "Pnma", "share_of_atoms": 0.5, "formation_energy_eV_per_atom": -2.022, "structure_is_from": "the Materials Project"}], "energy_above_that_mixture_meV_per_atom": 22}, "notes_on_the_results": {"notes": ["DFT reaches this structure both by itself and after a learned potential has taken the relaxation's first steps. No distortion of lower symmetry was looked for, except any that an order of spins or orbitals brings, so the crystal may be unstable against one.", "Through its 6 F, Tl shares corners with 6 Ni. Through its 6 F, Ni shares corners with 6 Tl.", "The relaxed crystal is itself among the listed phases, one from Alexandria.", "The magnetic order is undecided, since the lowest states are too close to rank with confidence.", "The gap depends on the order: in r²SCAN+U and on the same k-points, another state, with opposed spins and no net moment, has a gap that is 0.21 eV wider.", "Occupations of the d shells' natural orbitals, out of 1 for each spin, with U = 2.4 eV on Ni: Ni, majority 1.00 × 3, 0.99, 0.48 and minority 1.00 × 3, 0.30, 0.18.", "The electrons with a U may settle in several states, and this is the lowest that a search found in this cell.", "The band gap is indirect, from Γ to a point near k = (0.23, 0.4, 0.69). Both edges of the gap belong to the majority spin. The least direct gap within one spin lies at a point near k = (0.26, 0.18, −0.09). Here k is in the reciprocal axes of the conventional cell."]}, "run_times": {"relaxation_and_ground_state": ["The learned potential PET-OMat, first guess at the structure, which DFT may not use (8 atoms): 26 s on 4 vCPUs (AMD EPYC).", "Our DFT code, r²SCAN+U single point, 20 runs: from 6 s (8 atoms, 60 k-points, light settings) to 26 s (8 atoms, 100 k-points, spin-polarised) on 4 vCPUs (Intel Xeon), summing to 5.4 min.", "Our DFT code, r²SCAN+U single point, 5 runs (spin-polarised): from 10 s (32 atoms, 15 k-points, light settings) to 80 s (32 atoms, 120 k-points) on 16 vCPUs (Intel Xeon), summing to 2.8 min.", "Our DFT code, r²SCAN+U search for the lowest filling of the orbitals, 4 runs (8 atoms, 3×3×3 k-mesh, spin-polarised, light settings): 20 s to 3.6 min each on 4 vCPUs (Intel Xeon), summing to 6.1 min.", "Our DFT code, r²SCAN+U relaxation, 2 runs (8 atoms, spin-polarised): 13 s (60 k-points, 8 steps) and 45 s (180 k-points, 11 steps) on 16 vCPUs (Intel Xeon).", "Our DFT code, r²SCAN+U single point with band energies, 3 runs (8 atoms, 480 k-points, spin-polarised): from 16 s (bands at 30 k-points) to 24 s (bands at 323 k-points) on 16 vCPUs (Intel Xeon), summing to 61 s.", "Our DFT code, r²SCAN+U single point with band energies (8 atoms, 60 k-points, bands at 19 k-points, spin-polarised): 20 s on 4 vCPUs (Intel Xeon).", "Our DFT code, r²SCAN+U+SOC single point with band energies (8 atoms, 60 k-points, bands at 19 k-points): 13 s on 16 vCPUs (Intel Xeon).", "Together these used 2.2 vCPU-hours."]}}